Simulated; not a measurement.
{"formula": "Y3Rh4", "space_group": "R-3", "property": "Bader charges", "method": {"name": "r²SCAN, with Bader's analysis of the density", "program": "our DFT code", "known_error": "In our tests on over 100 crystals, our DFT code's and VASP's mean charges of an element differed by 0.01 e in the median, and by about 0.3 e at most, in perchlorates, where our DFT code's match a calculation with all the electrons."}, "notes": ["Sites are numbered by element in the order of the structure's list, and are given only where an element's atoms differ by 0.05 e or more.", "A Bader charge is not an oxidation state: in a salt it's usually smaller, and in an alloy it also counts how the atoms share the space.", "Our own script averages the atoms' charges, and gives any maximum of the density on a bond between two like atoms of a non-metal or metalloid to those atoms.", "Electrons between the atoms, as in an electride, count as an atom's unless the density has a maximum there."], "structure": {"cell": {"a": 12.566, "c": 5.789}, "sites": [["Y", "18f", 0.0399, 0.2177, 0.2103], ["Rh", "3a", 0, 0, 0], ["Rh", "3b", 0, 0, 0.5], ["Rh", "18f", 0.0477, 0.2504, 0.6888]], "relaxed_in": "r²SCAN", "starting_structure": "a calculated one from the Alexandria database"}, "values": {"mean_charges_e": {"Y": 1.61, "Rh": -1.21}, "charges_of_unlike_sites_e": {"Rh1": -1.23, "Rh2": -0.78, "Rh3": -1.28}, "mean_basin_volumes_Å3": {"Y": 14.0, "Rh": 22.5}}, "ground_state": {"method": "r²SCAN", "program": "our DFT code", "energy_above_hull_meV_per_atom": 80, "magnetic_order": "none"}, "run_times": {"this_property": ["Our DFT code, r²SCAN single point with Bader charges (14 atoms, 320 k-points): 19 s on 16 vCPUs (Intel Xeon)."]}}